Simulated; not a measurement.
{"formula": "Ca4AuIn", "space_group": "C2/c", "property": "Mössbauer parameters", "of": {"nucleus": "197Au"}, "method": {"name": "r²SCAN", "program": "dft", "known_error": "Those of linear gold(I) were 11 to 38% too small, and those of square-planar gold(III) up to 1.9 mm/s off, most of all where the measured one is near zero."}, "notes": ["Spin–orbit coupling is left out, which can move the gradients at and beside Au and In. In our tests it moved some heavy elements' by next to nothing, and Bi's in Bi₂Se₃ by over half.", "The line was fitted to shifts from −1.47 to +2.45 mm/s, so one outside that range may be further off."], "values": {"sites": {"Au": {"isomer_shift_mm_per_s": null, "quadrupole_splitting_mm_per_s": 1.85, "Vzz_1e21_V_per_m2": 17.1, "asymmetry": 0.33, "Vzz_axis": "at 38° to its shortest bond (to Ca)"}}}, "structure": {"cell": {"a": 9.568, "b": 14.289, "c": 6.729, "beta": 120.88}, "sites": [["Ca", "8f", 0.1191, 0.1761, 0.0817], ["Ca", "8f", 0.2066, 0.4386, 0.2872], ["Au", "4e", 0, 0.0037, 0.25], ["In", "4e", 0, 0.6339, 0.25]], "relaxed_in": "r²SCAN", "starting_structure": "a calculated one from the Alexandria database"}, "ground_state": {"method": "r²SCAN", "program": "dft", "energy_above_hull_meV_per_atom": 77, "magnetic_order": "none"}, "notes_on_the_results": {"notes": ["The parameters are for atoms at rest. Velocities are for the γ ray of 77.3 keV. The splitting has the sign of eQVzz, for the ground level's tabulated quadrupole moment Q of +547 mb (Stone, IAEA, INDC(NDS)-0833, 2021).", "At Au the isomer shift comes out as +6.74 mm/s.", "By Löwdin's projections in the DFT code, Au's d orbitals hold 9.69 electrons, and dxy + dx²−y² − (dxz + dyz)/2 − dz² is +0.01, with z along the axis of Vzz. These counts move charge from anions to cations, so they compare only between sites with like neighbours, and to about 0.03 electron. A positive imbalance makes Vzz more positive, but uneven p orbitals, which aren't counted, often outweigh it.", "The isomer shift is against a source in Pt, from the density at the nucleus by a straight line that is fitted to the measured shifts of 12 sites. It misses those by nearly a fifth of their range, so the shift isn't given as a value."]}, "run_times": {"this_property": ["r²SCAN single point with electric field gradients (12 atoms, 480 k-points): 3.5 min on 4 vCPUs (Intel Xeon).", "r²SCAN single point with electric field gradients on a coarser k-mesh as a check (12 atoms, 240 k-points): 2.0 min on 4 vCPUs (Intel Xeon).", "r²SCAN single point (12 atoms, 240 k-points): 30 s on 16 vCPUs (Intel Xeon).", "Together these used 30 vCPU-minutes."]}}